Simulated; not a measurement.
{"material": "amorphous Al₀.₉Zn₀.₁O₁.₂₄N₀.₁₄ on 4H-SiC", "family": "amorphous insulators on GaN and silicon carbide", "design": {"channel": "4H-SiC", "host": "Al", "guest": "Zn", "share": 0.1, "nitrogen": 0.1}, "what": "one periodic stack of amorphous Al₀.₉Zn₀.₁O₁.₂₄N₀.₁₄ and 4H-SiC(0001), with two interfaces", "formula": "Al44Zn5C120H24N8O71Si120", "method": "Quenched from the melt with the learned potential PET-MAD, and partly relaxed in r²SCAN with the channel's inner planes held. The barriers use this stack's line-up, HSE06 edges for the channel, and dielectric-dependent PBE0 edges for the vibrating glass. The channel is two mirrored halves, whose backs are capped with hydrogen and face each other across a gap.", "check_against_measurements": {"summary": "Barriers for holes were compared with 18 photoemission values from three groups, mostly of simple oxides on GaN. A change of insulator within one group's values was 0.63 eV off, against 1.03 eV for predicting no change, but among the metal oxides alone it was hardly better than predicting no change. Barriers for electrons failed the same check (1.6 eV off, no better than no change), and oxynitrides, the interface's own dipole and the other properties are unchecked.", "properties": {"barrier for holes": {"bar": "missed, with an error in a change of 0.63 eV, where 0.5 was allowed and predicting no change gives 1.03", "least_change_taken_as_resolved": "0.65 eV"}}, "failed": {"barrier for electrons": "an error in a change of 1.63 eV, against a bar of 0.50 and 1.60 for predicting no change"}}, "known_limit": "Against 12 measured cases on GaN and SiC, ten of this method's conduction edges were within about 0.8 eV, as often high as low. MgO's was about 3 eV too low, and that of an oxide of Al and Ti 1.5 eV too high. So a change in the barrier for electrons between insulators was no better than predicting none.", "caveats": ["By our own rule, a cell is partly crystallised if its cations' strongest Bragg peak is over half a perfect crystal's. Glassy ones have 0.15 to 0.4 of it, and some lie between.", "The hybrid's gaps of these glasses can miss those of real films by about 2 eV either way. Silica's is 9.9 eV against a measured 8.9 (Afanas'ev and Stesmans, 2000), and MgO's barriers on GaN are 2.3 eV for holes and 0.1 for electrons, against a measured 1.2 and 2.8 (Supardan and colleagues, 2019)."], "against_photoemission": "This very pair wasn't compared. In the check's Al₂O₃ on 4H-SiC, the insulator's conduction edge over the channel's valence edge is 0.82 eV below one group's measured value, and the barrier for holes is 0.71 eV above one group's measured value. Nitrogen moves the valence edge, and this design may miss by another amount.", "quench_ps": 13.8, "partly_crystallised": false, "strongest_bragg_peak_of_the_cations": 0.3, "barriers_ev": {"electrons": 0.926, "holes": 1.957}, "r2scan_gap_at_one_k_point_ev": 2.649, "largest_force_left_ev_angstrom": 0.096, "structure_from_learned_potential": {"lattice_angstrom": [[9.228, 5.328, 0.0], [-9.228, 5.328, 0.0], [0.0, 0.0, 44.753]], "sites_fractional": [["Si", 0.0012, 0.5051, 0.6135], ["Si", 0.1671, 0.8371, 0.612], ["Si", 0.0006, 0.0055, 0.6131], ["Si", 0.1587, 0.3314, 0.614], ["Si", 0.3337, 0.6758, 0.613], ["Si", 0.3338, 0.1735, 0.6108], ["Si", 0.499, 0.5024, 0.6132], ["Si", 0.6681, 0.8318, 0.611], ["Si", 0.5014, 0.0001, 0.6106], ["Si", 0.6664, 0.3327, 0.613], ["Si", 0.8356, 0.672, 0.6129], ["Si", 0.8277, 0.1618, 0.6106], ["C", 0.1661, 0.6703, 0.598], ["C", 0.3343, 0.0032, 0.5986], ["C", 0.1649, 0.1696, 0.5984], ["C", 0.3289, 0.5016, 0.6006], ["C", 0.5022, 0.8341, 0.5975], ["C", 0.5031, 0.3373, 0.5984], ["C", 0.6674, 0.6665, 0.5984], ["C", 0.834, 0.9993, 0.5974], ["C", 0.6656, 0.1683, 0.5977], ["C", 0.8321, 0.502, 0.5997], ["C", 0.0012, 0.8386, 0.5988], ["C", 0.9954, 0.3337, 0.5989], ["Si", 0.1664, 0.667, 0.5561], ["Si", 0.3332, 0.0002, 0.556], ["Si", 0.1658, 0.1672, 0.5561], ["Si", 0.332, 0.5001, 0.5571], ["Si", 0.5002, 0.8329, 0.5556], ["Si", 0.5011, 0.3344, 0.5561], ["Si", 0.6668, 0.6663, 0.5561], ["Si", 0.8338, 0.9998, 0.5556], ["Si", 0.6666, 0.1673, 0.5556], ["Si", 0.8328, 0.5002, 0.5566], ["Si", 0.0002, 0.8344, 0.5562], ["Si", 0.9995, 0.3337, 0.5564], ["C", 0.1667, 0.5, 0.5421], ["C", 0.3333, 0.8333, 0.5421], ["C", 0.1667, 1.0, 0.5421], ["C", 0.3333, 0.3333, 0.5421], ["C", 0.5, 0.6667, 0.5421], ["C", 0.5, 0.1667, 0.5421], ["C", 0.6667, 0.5, 0.5421], ["C", 0.8333, 0.8333, 0.5421], ["C", 0.6667, 1.0, 0.5421], ["C", 0.8333, 0.3333, 0.5421], ["C", 0.0, 0.6667, 0.5421], ["C", 0.0, 0.1667, 0.5421], ["Si", 0.1667, 0.5, 0.4998], ["Si", 0.3333, 0.8333, 0.4998], ["Si", 0.1667, 1.0, 0.4998], ["Si", 0.3333, 0.3333, 0.4998], ["Si", 0.5, 0.6667, 0.4998], ["Si", 0.5, 0.1667, 0.4998], ["Si", 0.6667, 0.5, 0.4998], ["Si", 0.8333, 0.8333, 0.4998], ["Si", 0.6667, 1.0, 0.4998], ["Si", 0.8333, 0.3333, 0.4998], ["Si", 0.0, 0.6667, 0.4998], ["Si", 0.0, 0.1667, 0.4998], ["C", 0.1667, 0.6667, 0.4857], ["C", 0.3333, 0.0, 0.4857], ["C", 0.1667, 0.1667, 0.4857], ["C", 0.3333, 0.5, 0.4857], ["C", 0.5, 0.8333, 0.4857], ["C", 0.5, 0.3333, 0.4857], ["C", 0.6667, 0.6667, 0.4857], ["C", 0.8333, 0.0, 0.4857], ["C", 0.6667, 0.1667, 0.4857], ["C", 0.8333, 0.5, 0.4857], ["C", 0.0, 0.8333, 0.4857], ["C", 0.0, 0.3333, 0.4857], ["Si", 0.1667, 0.6667, 0.4435], ["Si", 0.3333, 0.0, 0.4435], ["Si", 0.1667, 0.1667, 0.4435], ["Si", 0.3333, 0.5, 0.4435], ["Si", 0.5, 0.8333, 0.4435], ["Si", 0.5, 0.3333, 0.4435], ["Si", 0.6667, 0.6667, 0.4435], ["Si", 0.8333, 0.0, 0.4435], ["Si", 0.6667, 0.1667, 0.4435], ["Si", 0.8333, 0.5, 0.4435], ["Si", 0.0, 0.8333, 0.4435], ["Si", 0.0, 0.3333, 0.4435], ["C", 1.0, 0.5, 0.4296], ["C", 0.1667, 0.8333, 0.4296], ["C", 0.0, 0.0, 0.4296], ["C", 0.1667, 0.3333, 0.4296], ["C", 0.3333, 0.6667, 0.4296], ["C", 0.3333, 0.1667, 0.4296], ["C", 0.5, 0.5, 0.4296], ["C", 0.6667, 0.8333, 0.4296], ["C", 0.5, 1.0, 0.4296], ["C", 0.6667, 0.3333, 0.4296], ["C", 0.8333, 0.6667, 0.4296], ["C", 0.8333, 0.1667, 0.4296], ["Si", 1.0, 0.5, 0.3873], ["Si", 0.1667, 0.8333, 0.3873], ["Si", 0.0, 0.0, 0.3873], ["Si", 0.1667, 0.3333, 0.3873], ["Si", 0.3333, 0.6667, 0.3873], ["Si", 0.3333, 0.1667, 0.3873], ["Si", 0.5, 0.5, 0.3873], ["Si", 0.6667, 0.8333, 0.3873], ["Si", 0.5, 1.0, 0.3873], ["Si", 0.6667, 0.3333, 0.3873], ["Si", 0.8333, 0.6667, 0.3873], ["Si", 0.8333, 0.1667, 0.3873], ["C", 0.1667, 0.6667, 0.3732], ["C", 0.3333, 0.0, 0.3732], ["C", 0.1667, 0.1667, 0.3732], ["C", 0.3333, 0.5, 0.3732], ["C", 0.5, 0.8333, 0.3732], ["C", 0.5, 0.3333, 0.3732], ["C", 0.6667, 0.6667, 0.3732], ["C", 0.8333, 0.0, 0.3732], ["C", 0.6667, 0.1667, 0.3732], ["C", 0.8333, 0.5, 0.3732], ["C", 0.0, 0.8333, 0.3732], ["C", 0.0, 0.3333, 0.3732], ["H", 0.1667, 0.6667, 0.3493], ["H", 0.3333, 0.0, 0.3493], ["H", 0.1667, 0.1667, 0.3493], ["H", 0.3333, 0.5, 0.3493], ["H", 0.5, 0.8333, 0.3493], ["H", 0.5, 0.3333, 0.3493], ["H", 0.6667, 0.6667, 0.3493], ["H", 0.8333, 0.0, 0.3493], ["H", 0.6667, 0.1667, 0.3493], ["H", 0.8333, 0.5, 0.3493], ["H", 0.0, 0.8333, 0.3493], ["H", 0.0, 0.3333, 0.3493], ["Si", 0.0, 0.5027, 0.9993], ["Si", 0.1679, 0.8345, 0.9988], ["Si", 0.9983, 0.0029, 0.0001], ["Si", 0.1693, 0.3418, 0.9992], ["Si", 0.3386, 0.6722, 0.0006], ["Si", 0.3289, 0.1651, 0.9987], ["Si", 0.5025, 0.5056, 1.0], ["Si", 0.6707, 0.8374, 0.0001], ["Si", 0.5017, 0.0037, 0.0015], ["Si", 0.6672, 0.3343, 0.0026], ["Si", 0.8373, 0.6692, 0.9971], ["Si", 0.8343, 0.1722, 0.9991], ["C", 0.1687, 0.6682, 0.0131], ["C", 0.3328, 0.0024, 0.0136], ["C", 0.1667, 0.1706, 0.0125], ["C", 0.3358, 0.5048, 0.0146], ["C", 0.5034, 0.8366, 0.0145], ["C", 0.4971, 0.3333, 0.0129], ["C", 0.671, 0.6703, 0.0132], ["C", 0.8339, 0.0045, 0.0137], ["C", 0.6681, 0.1685, 0.0153], ["C", 0.8343, 0.5031, 0.014], ["C", 0.002, 0.8368, 0.0134], ["C", 0.0014, 0.3368, 0.0136], ["Si", 0.1667, 0.6666, 0.0559], ["Si", 0.3327, 0.0005, 0.0561], ["Si", 0.1668, 0.1672, 0.0558], ["Si", 0.3335, 0.501, 0.0564], ["Si", 0.5006, 0.8335, 0.0566], ["Si", 0.4989, 0.3329, 0.0561], ["Si", 0.6679, 0.6675, 0.0558], ["Si", 0.8333, 0.0008, 0.0562], ["Si", 0.6673, 0.1669, 0.0568], ["Si", 0.8339, 0.5011, 0.0561], ["Si", 0.0001, 0.8337, 0.0557], ["Si", 0.0002, 0.334, 0.0559], ["C", 0.1667, 0.5, 0.0702], ["C", 0.3333, 0.8333, 0.0702], ["C", 0.1667, 1.0, 0.0702], ["C", 0.3333, 0.3333, 0.0702], ["C", 0.5, 0.6667, 0.0702], ["C", 0.5, 0.1667, 0.0702], ["C", 0.6667, 0.5, 0.0702], ["C", 0.8333, 0.8333, 0.0702], ["C", 0.6667, 1.0, 0.0702], ["C", 0.8333, 0.3333, 0.0702], ["C", 0.0, 0.6667, 0.0702], ["C", 0.0, 0.1667, 0.0702], ["Si", 0.1667, 0.5, 0.1125], ["Si", 0.3333, 0.8333, 0.1125], ["Si", 0.1667, 1.0, 0.1125], ["Si", 0.3333, 0.3333, 0.1125], ["Si", 0.5, 0.6667, 0.1125], ["Si", 0.5, 0.1667, 0.1125], ["Si", 0.6667, 0.5, 0.1125], ["Si", 0.8333, 0.8333, 0.1125], ["Si", 0.6667, 1.0, 0.1125], ["Si", 0.8333, 0.3333, 0.1125], ["Si", 0.0, 0.6667, 0.1125], ["Si", 0.0, 0.1667, 0.1125], ["C", 0.1667, 0.6667, 0.1266], ["C", 0.3333, 0.0, 0.1266], ["C", 0.1667, 0.1667, 0.1266], ["C", 0.3333, 0.5, 0.1266], ["C", 0.5, 0.8333, 0.1266], ["C", 0.5, 0.3333, 0.1266], ["C", 0.6667, 0.6667, 0.1266], ["C", 0.8333, 0.0, 0.1266], ["C", 0.6667, 0.1667, 0.1266], ["C", 0.8333, 0.5, 0.1266], ["C", 0.0, 0.8333, 0.1266], ["C", 0.0, 0.3333, 0.1266], ["Si", 0.1667, 0.6667, 0.1688], ["Si", 0.3333, 0.0, 0.1688], ["Si", 0.1667, 0.1667, 0.1688], ["Si", 0.3333, 0.5, 0.1688], ["Si", 0.5, 0.8333, 0.1688], ["Si", 0.5, 0.3333, 0.1688], ["Si", 0.6667, 0.6667, 0.1688], ["Si", 0.8333, 0.0, 0.1688], ["Si", 0.6667, 0.1667, 0.1688], ["Si", 0.8333, 0.5, 0.1688], ["Si", 0.0, 0.8333, 0.1688], ["Si", 0.0, 0.3333, 0.1688], ["C", 1.0, 0.5, 0.1827], ["C", 0.1667, 0.8333, 0.1827], ["C", 0.0, 0.0, 0.1827], ["C", 0.1667, 0.3333, 0.1827], ["C", 0.3333, 0.6667, 0.1827], ["C", 0.3333, 0.1667, 0.1827], ["C", 0.5, 0.5, 0.1827], ["C", 0.6667, 0.8333, 0.1827], ["C", 0.5, 1.0, 0.1827], ["C", 0.6667, 0.3333, 0.1827], ["C", 0.8333, 0.6667, 0.1827], ["C", 0.8333, 0.1667, 0.1827], ["Si", 1.0, 0.5, 0.225], ["Si", 0.1667, 0.8333, 0.225], ["Si", 0.0, 0.0, 0.225], ["Si", 0.1667, 0.3333, 0.225], ["Si", 0.3333, 0.6667, 0.225], ["Si", 0.3333, 0.1667, 0.225], ["Si", 0.5, 0.5, 0.225], ["Si", 0.6667, 0.8333, 0.225], ["Si", 0.5, 1.0, 0.225], ["Si", 0.6667, 0.3333, 0.225], ["Si", 0.8333, 0.6667, 0.225], ["Si", 0.8333, 0.1667, 0.225], ["C", 0.1667, 0.6667, 0.2391], ["C", 0.3333, 0.0, 0.2391], ["C", 0.1667, 0.1667, 0.2391], ["C", 0.3333, 0.5, 0.2391], ["C", 0.5, 0.8333, 0.2391], ["C", 0.5, 0.3333, 0.2391], ["C", 0.6667, 0.6667, 0.2391], ["C", 0.8333, 0.0, 0.2391], ["C", 0.6667, 0.1667, 0.2391], ["C", 0.8333, 0.5, 0.2391], ["C", 0.0, 0.8333, 0.2391], ["C", 0.0, 0.3333, 0.2391], ["H", 0.1667, 0.6667, 0.263], ["H", 0.3333, 0.0, 0.263], ["H", 0.1667, 0.1667, 0.263], ["H", 0.3333, 0.5, 0.263], ["H", 0.5, 0.8333, 0.263], ["H", 0.5, 0.3333, 0.263], ["H", 0.6667, 0.6667, 0.263], ["H", 0.8333, 0.0, 0.263], ["H", 0.6667, 0.1667, 0.263], ["H", 0.8333, 0.5, 0.263], ["H", 0.0, 0.8333, 0.263], ["H", 0.0, 0.3333, 0.263], ["Al", 0.6977, 0.4591, 0.7225], ["O", 0.9839, 0.8385, 0.6955], ["Al", 0.9904, 0.4762, 0.8883], ["N", 0.7389, 0.2548, 0.8054], ["Zn", 0.4536, 0.8779, 0.7365], ["O", 0.8477, 0.5177, 0.6968], ["Al", 0.5064, 0.6866, 0.775], ["Al", 0.5026, 0.2342, 0.9425], ["O", 0.169, 0.7169, 0.6959], ["O", 0.4919, 0.5108, 0.9639], ["O", 0.8323, 0.1914, 0.963], ["O", 0.8059, 0.134, 0.7466], ["O", 0.5871, 0.2218, 0.8614], ["O", 0.9881, 0.0083, 0.9629], ["O", 0.4202, 0.7452, 0.8031], ["Al", 0.5844, 0.5597, 0.9088], ["N", 0.6184, 0.9744, 0.8544], ["O", 0.5644, 0.1674, 0.9143], ["Al", 0.6481, 0.9644, 0.6685], ["O", 0.1191, 0.1796, 0.7889], ["O", 0.9624, 0.1816, 0.8481], ["Al", 0.6846, 0.1843, 0.7654], ["O", 0.6639, 0.3188, 0.9656], ["O", 0.3338, 0.7046, 0.649], ["O", 0.5011, 0.9962, 0.9653], ["O", 0.5562, 0.3912, 0.9215], ["O", 0.6724, 0.2859, 0.7348], ["Al", 0.8093, 0.8068, 0.6762], ["Al", 0.7645, 0.9561, 0.733], ["Al", 0.0338, 0.7734, 0.8138], ["O", 0.4863, 0.0434, 0.7638], ["Al", 0.6501, 0.3474, 0.8918], ["O", 0.1566, 0.1888, 0.9076], ["O", 0.6632, 0.3124, 0.6517], ["Al", 0.024, 0.7279, 0.9382], ["Al", 0.1127, 0.639, 0.7325], ["O", 0.7141, 0.751, 0.9105], ["O", 0.1249, 0.3135, 0.6506], ["Al", 0.4799, 0.2341, 0.6721], ["O", 0.8273, 0.3888, 0.9101], ["O", 0.8054, 0.9806, 0.6935], ["O", 0.3385, 0.1934, 0.6468], ["O", 0.1535, 0.1103, 0.8493], ["Al", 0.2503, 0.4403, 0.7319], ["Al", 0.8286, 0.3404, 0.9476], ["O", 0.5109, 0.9912, 0.647], ["N", 0.5449, 0.4111, 0.8128], ["O", 0.3659, 0.6825, 0.9625], ["O", 0.6788, 0.8342, 0.6482], ["O", 0.8553, 0.6962, 0.6497], ["O", 0.9818, 0.4981, 0.9625], ["O", 0.2041, 0.8409, 0.7948], ["O", 0.021, 0.8835, 0.9208], ["O", 0.2791, 0.7202, 0.7517], ["Al", 0.0246, 0.0915, 0.8205], ["O", 0.1686, 0.8421, 0.6493], ["O", 0.522, 0.8932, 0.9096], ["O", 0.1254, 0.4257, 0.8872], ["O", 0.6742, 0.848, 0.9625], ["Al", 0.4589, 0.3946, 0.774], ["O", 0.3349, 0.9728, 0.8788], ["O", 0.8076, 0.1306, 0.6474], ["Al", 0.0015, 0.8415, 0.736], ["Zn", 0.4545, 0.1505, 0.7279], ["Al", 0.2408, 0.6952, 0.7904], ["Al", 0.7071, 0.5618, 0.7945], ["Zn", 0.6578, 0.8581, 0.885], ["O", 0.5037, 0.5054, 0.6488], ["O", 0.085, 0.4604, 0.7347], ["Al", 0.4968, 0.4807, 0.8468], ["O", 0.1649, 0.9829, 0.7509], ["Al", 0.567, 0.2483, 0.8235], ["O", 0.6744, 0.6731, 0.6991], ["O", 0.3063, 0.7062, 0.863], ["N", 0.3682, 0.0541, 0.6913], ["N", 0.0022, 0.5165, 0.6516], ["O", 0.3232, 0.156, 0.9598], ["O", 0.9983, 0.0197, 0.651], ["N", 0.3832, 0.5041, 0.7622], ["O", 0.3115, 0.3952, 0.8581], ["O", 0.877, 0.8967, 0.75], ["O", 0.9061, 0.2746, 0.6919], ["Al", 0.345, 0.8682, 0.6749], ["O", 0.3669, 0.2145, 0.7612], ["Al", 0.8409, 0.8298, 0.9412], ["Al", 0.4744, 0.7907, 0.8408], ["O", 0.6258, 0.497, 0.8738], ["Al", 0.8223, 0.8773, 0.7885], ["Al", 0.2033, 0.7827, 0.8772], ["O", 0.1865, 0.3666, 0.963], ["Al", 0.0027, 0.6817, 0.6738], ["N", 0.8508, 0.6807, 0.9593], ["Al", 0.7795, 0.1171, 0.8315], ["Al", 0.5053, 0.5343, 0.6871], ["Al", 0.9695, 0.1646, 0.6712], ["Al", 0.2537, 0.023, 0.8489], ["O", 0.3373, 0.5201, 0.6976], ["O", 0.0868, 0.5456, 0.8023], ["O", 0.17, 0.8257, 0.9628], ["O", 0.648, 0.4976, 0.7578], ["Al", 0.1299, 0.0662, 0.9344], ["O", 0.9836, 0.6783, 0.7462], ["O", 0.1173, 0.8274, 0.8489], ["Al", 0.9116, 0.4522, 0.8165], ["O", 0.5065, 0.8907, 0.6955], ["Zn", 0.1903, 0.5243, 0.6702], ["Zn", 0.1755, 0.015, 0.6776], ["Al", 0.3124, 0.5459, 0.8767], ["Al", 0.518, 0.86, 0.9473], ["Al", 0.1682, 0.1537, 0.7542], ["O", 0.9087, 0.4561, 0.8546], ["O", 0.8236, 0.0225, 0.805], ["Al", 0.3151, 0.0235, 0.7799], ["O", 0.6684, 0.7069, 0.7946], ["N", 0.1167, 0.2329, 0.7234], ["Al", 0.3417, 0.5098, 0.9475], ["O", 0.8752, 0.6018, 0.8077], ["O", 0.4101, 0.556, 0.9108], ["O", 0.6044, 0.841, 0.752], ["O", 0.5306, 0.3801, 0.6989], ["O", 0.3814, 0.0963, 0.8176], ["Al", 0.9684, 0.2728, 0.7287], ["Al", 0.8443, 0.3819, 0.6732], ["Al", 0.1335, 0.2495, 0.8727], ["O", 0.9703, 0.8952, 0.8089], ["O", 0.0805, 0.6629, 0.9045], ["O", 0.5099, 0.655, 0.8544], ["Al", 0.5271, 0.0401, 0.8851]]}, "structure_after_r2scan": {"lattice_angstrom": [[9.228, 5.328, 0.0], [-9.228, 5.328, 0.0], [0.0, 0.0, 44.753]], "sites_fractional": [["Si", 0.0003, 0.5012, 0.6137], ["Si", 0.1665, 0.8336, 0.6122], ["Si", 0.9999, 0.0014, 0.6128], ["Si", 0.1581, 0.3276, 0.6141], ["Si", 0.3332, 0.6723, 0.6132], ["Si", 0.3332, 0.1703, 0.6112], ["Si", 0.4991, 0.4995, 0.6137], ["Si", 0.6675, 0.8292, 0.6108], ["Si", 0.5007, 0.9969, 0.6108], ["Si", 0.6653, 0.329, 0.6132], ["Si", 0.8345, 0.6681, 0.6129], ["Si", 0.8269, 0.1587, 0.6105], ["C", 0.1656, 0.6672, 0.5982], ["C", 0.3337, 0.0006, 0.5988], ["C", 0.1648, 0.1665, 0.5985], ["C", 0.3289, 0.4987, 0.6009], ["C", 0.5014, 0.8314, 0.5975], ["C", 0.5021, 0.3344, 0.5986], ["C", 0.6667, 0.6637, 0.5984], ["C", 0.8336, 0.997, 0.5973], ["C", 0.6649, 0.1653, 0.5977], ["C", 0.8313, 0.4988, 0.5998], ["C", 0.0005, 0.835, 0.5988], ["C", 0.995, 0.3308, 0.5989], ["Si", 0.1663, 0.6665, 0.5563], ["Si", 0.3332, 0.9998, 0.5562], ["Si", 0.1659, 0.1666, 0.5562], ["Si", 0.3319, 0.4995, 0.5572], ["Si", 0.5, 0.8324, 0.5557], ["Si", 0.5011, 0.334, 0.5563], ["Si", 0.6667, 0.6658, 0.5562], ["Si", 0.8339, 0.9994, 0.5556], ["Si", 0.6664, 0.1668, 0.5557], ["Si", 0.8325, 0.4995, 0.5567], ["Si", 0.0001, 0.8339, 0.5563], ["Si", 0.9993, 0.3332, 0.5565], ["C", 0.1667, 0.5, 0.5421], ["C", 0.3333, 0.8333, 0.5421], ["C", 0.1667, 1.0, 0.5421], ["C", 0.3333, 0.3333, 0.5421], ["C", 0.5, 0.6667, 0.5421], ["C", 0.5, 0.1667, 0.5421], ["C", 0.6667, 0.5, 0.5421], ["C", 0.8333, 0.8333, 0.5421], ["C", 0.6667, 1.0, 0.5421], ["C", 0.8333, 0.3333, 0.5421], ["C", 0.0, 0.6667, 0.5421], ["C", 0.0, 0.1667, 0.5421], ["Si", 0.1667, 0.5, 0.4998], ["Si", 0.3333, 0.8333, 0.4998], ["Si", 0.1667, 1.0, 0.4998], ["Si", 0.3333, 0.3333, 0.4998], ["Si", 0.5, 0.6667, 0.4998], ["Si", 0.5, 0.1667, 0.4998], ["Si", 0.6667, 0.5, 0.4998], ["Si", 0.8333, 0.8333, 0.4998], ["Si", 0.6667, 1.0, 0.4998], ["Si", 0.8333, 0.3333, 0.4998], ["Si", 0.0, 0.6667, 0.4998], ["Si", 0.0, 0.1667, 0.4998], ["C", 0.1667, 0.6667, 0.4857], ["C", 0.3333, 0.0, 0.4857], ["C", 0.1667, 0.1667, 0.4857], ["C", 0.3333, 0.5, 0.4857], ["C", 0.5, 0.8333, 0.4857], ["C", 0.5, 0.3333, 0.4857], ["C", 0.6667, 0.6667, 0.4857], ["C", 0.8333, 0.0, 0.4857], ["C", 0.6667, 0.1667, 0.4857], ["C", 0.8333, 0.5, 0.4857], ["C", 0.0, 0.8333, 0.4857], ["C", 0.0, 0.3333, 0.4857], ["Si", 0.1667, 0.6667, 0.4435], ["Si", 0.3333, 0.0, 0.4435], ["Si", 0.1667, 0.1667, 0.4435], ["Si", 0.3333, 0.5, 0.4435], ["Si", 0.5, 0.8333, 0.4435], ["Si", 0.5, 0.3333, 0.4435], ["Si", 0.6667, 0.6667, 0.4435], ["Si", 0.8333, 0.0, 0.4435], ["Si", 0.6667, 0.1667, 0.4435], ["Si", 0.8333, 0.5, 0.4435], ["Si", 0.0, 0.8333, 0.4435], ["Si", 0.0, 0.3333, 0.4435], ["C", 1.0, 0.5, 0.4296], ["C", 0.1667, 0.8333, 0.4296], ["C", 0.0, 0.0, 0.4296], ["C", 0.1667, 0.3333, 0.4296], ["C", 0.3333, 0.6667, 0.4296], ["C", 0.3333, 0.1667, 0.4296], ["C", 0.5, 0.5, 0.4296], ["C", 0.6667, 0.8333, 0.4296], ["C", 0.5, 1.0, 0.4296], ["C", 0.6667, 0.3333, 0.4296], ["C", 0.8333, 0.6667, 0.4296], ["C", 0.8333, 0.1667, 0.4296], ["Si", 1.0, 0.5, 0.3873], ["Si", 0.1667, 0.8333, 0.3873], ["Si", 0.0, 0.0, 0.3873], ["Si", 0.1667, 0.3333, 0.3873], ["Si", 0.3333, 0.6667, 0.3873], ["Si", 0.3333, 0.1667, 0.3873], ["Si", 0.5, 0.5, 0.3873], ["Si", 0.6667, 0.8333, 0.3873], ["Si", 0.5, 1.0, 0.3873], ["Si", 0.6667, 0.3333, 0.3873], ["Si", 0.8333, 0.6667, 0.3873], ["Si", 0.8333, 0.1667, 0.3873], ["C", 0.1667, 0.6667, 0.3732], ["C", 0.3333, 0.0, 0.3732], ["C", 0.1667, 0.1667, 0.3732], ["C", 0.3333, 0.5, 0.3732], ["C", 0.5, 0.8333, 0.3732], ["C", 0.5, 0.3333, 0.3732], ["C", 0.6667, 0.6667, 0.3732], ["C", 0.8333, 0.0, 0.3732], ["C", 0.6667, 0.1667, 0.3732], ["C", 0.8333, 0.5, 0.3732], ["C", 0.0, 0.8333, 0.3732], ["C", 0.0, 0.3333, 0.3732], ["H", 0.1667, 0.6667, 0.3493], ["H", 0.3333, 0.0, 0.3493], ["H", 0.1667, 0.1667, 0.3493], ["H", 0.3333, 0.5, 0.3493], ["H", 0.5, 0.8333, 0.3493], ["H", 0.5, 0.3333, 0.3493], ["H", 0.6667, 0.6667, 0.3493], ["H", 0.8333, 0.0, 0.3493], ["H", 0.6667, 0.1667, 0.3493], ["H", 0.8333, 0.5, 0.3493], ["H", 0.0, 0.8333, 0.3493], ["H", 0.0, 0.3333, 0.3493], ["Si", 0.999, 0.5, 0.9996], ["Si", 0.1668, 0.8315, 0.9992], ["Si", 0.9971, 0.9994, 1.0], ["Si", 0.1682, 0.3389, 0.9993], ["Si", 0.3369, 0.6695, 0.0008], ["Si", 0.3277, 0.1614, 0.9988], ["Si", 0.5026, 0.5036, 0.9995], ["Si", 0.6694, 0.8354, 0.0002], ["Si", 0.5003, 0.0015, 0.0017], ["Si", 0.6665, 0.3312, 0.0024], ["Si", 0.836, 0.6655, 0.9975], ["Si", 0.8341, 0.1696, 0.9994], ["C", 0.1676, 0.6656, 0.0133], ["C", 0.3318, 0.9996, 0.0139], ["C", 0.1656, 0.1679, 0.0124], ["C", 0.3357, 0.5026, 0.0144], ["C", 0.502, 0.8347, 0.0145], ["C", 0.4969, 0.3315, 0.0126], ["C", 0.6698, 0.6682, 0.0132], ["C", 0.8335, 0.0022, 0.0137], ["C", 0.6671, 0.1657, 0.0154], ["C", 0.8331, 0.4998, 0.0142], ["C", 0.0011, 0.8342, 0.0136], ["C", 0.0012, 0.3348, 0.0138], ["Si", 0.1665, 0.6659, 0.0559], ["Si", 0.3325, 1.0, 0.0561], ["Si", 0.1665, 0.1666, 0.0556], ["Si", 0.3336, 0.5007, 0.0563], ["Si", 0.5005, 0.8332, 0.0565], ["Si", 0.4988, 0.3326, 0.0558], ["Si", 0.6676, 0.667, 0.0557], ["Si", 0.8333, 0.0004, 0.0561], ["Si", 0.6671, 0.1663, 0.0568], ["Si", 0.8335, 0.5004, 0.0561], ["Si", 1.0, 0.8333, 0.0557], ["Si", 0.0002, 0.3337, 0.0559], ["C", 0.1667, 0.5, 0.0702], ["C", 0.3333, 0.8333, 0.0702], ["C", 0.1667, 1.0, 0.0702], ["C", 0.3333, 0.3333, 0.0702], ["C", 0.5, 0.6667, 0.0702], ["C", 0.5, 0.1667, 0.0702], ["C", 0.6667, 0.5, 0.0702], ["C", 0.8333, 0.8333, 0.0702], ["C", 0.6667, 1.0, 0.0702], ["C", 0.8333, 0.3333, 0.0702], ["C", 0.0, 0.6667, 0.0702], ["C", 0.0, 0.1667, 0.0702], ["Si", 0.1667, 0.5, 0.1125], ["Si", 0.3333, 0.8333, 0.1125], ["Si", 0.1667, 1.0, 0.1125], ["Si", 0.3333, 0.3333, 0.1125], ["Si", 0.5, 0.6667, 0.1125], ["Si", 0.5, 0.1667, 0.1125], ["Si", 0.6667, 0.5, 0.1125], ["Si", 0.8333, 0.8333, 0.1125], ["Si", 0.6667, 1.0, 0.1125], ["Si", 0.8333, 0.3333, 0.1125], ["Si", 0.0, 0.6667, 0.1125], ["Si", 0.0, 0.1667, 0.1125], ["C", 0.1667, 0.6667, 0.1266], ["C", 0.3333, 0.0, 0.1266], ["C", 0.1667, 0.1667, 0.1266], ["C", 0.3333, 0.5, 0.1266], ["C", 0.5, 0.8333, 0.1266], ["C", 0.5, 0.3333, 0.1266], ["C", 0.6667, 0.6667, 0.1266], ["C", 0.8333, 0.0, 0.1266], ["C", 0.6667, 0.1667, 0.1266], ["C", 0.8333, 0.5, 0.1266], ["C", 0.0, 0.8333, 0.1266], ["C", 0.0, 0.3333, 0.1266], ["Si", 0.1667, 0.6667, 0.1688], ["Si", 0.3333, 0.0, 0.1688], ["Si", 0.1667, 0.1667, 0.1688], ["Si", 0.3333, 0.5, 0.1688], ["Si", 0.5, 0.8333, 0.1688], ["Si", 0.5, 0.3333, 0.1688], ["Si", 0.6667, 0.6667, 0.1688], ["Si", 0.8333, 0.0, 0.1688], ["Si", 0.6667, 0.1667, 0.1688], ["Si", 0.8333, 0.5, 0.1688], ["Si", 0.0, 0.8333, 0.1688], ["Si", 0.0, 0.3333, 0.1688], ["C", 1.0, 0.5, 0.1827], ["C", 0.1667, 0.8333, 0.1827], ["C", 0.0, 0.0, 0.1827], ["C", 0.1667, 0.3333, 0.1827], ["C", 0.3333, 0.6667, 0.1827], ["C", 0.3333, 0.1667, 0.1827], ["C", 0.5, 0.5, 0.1827], ["C", 0.6667, 0.8333, 0.1827], ["C", 0.5, 1.0, 0.1827], ["C", 0.6667, 0.3333, 0.1827], ["C", 0.8333, 0.6667, 0.1827], ["C", 0.8333, 0.1667, 0.1827], ["Si", 1.0, 0.5, 0.225], ["Si", 0.1667, 0.8333, 0.225], ["Si", 0.0, 0.0, 0.225], ["Si", 0.1667, 0.3333, 0.225], ["Si", 0.3333, 0.6667, 0.225], ["Si", 0.3333, 0.1667, 0.225], ["Si", 0.5, 0.5, 0.225], ["Si", 0.6667, 0.8333, 0.225], ["Si", 0.5, 1.0, 0.225], ["Si", 0.6667, 0.3333, 0.225], ["Si", 0.8333, 0.6667, 0.225], ["Si", 0.8333, 0.1667, 0.225], ["C", 0.1667, 0.6667, 0.2391], ["C", 0.3333, 0.0, 0.2391], ["C", 0.1667, 0.1667, 0.2391], ["C", 0.3333, 0.5, 0.2391], ["C", 0.5, 0.8333, 0.2391], ["C", 0.5, 0.3333, 0.2391], ["C", 0.6667, 0.6667, 0.2391], ["C", 0.8333, 0.0, 0.2391], ["C", 0.6667, 0.1667, 0.2391], ["C", 0.8333, 0.5, 0.2391], ["C", 0.0, 0.8333, 0.2391], ["C", 0.0, 0.3333, 0.2391], ["H", 0.1667, 0.6667, 0.263], ["H", 0.3333, 0.0, 0.263], ["H", 0.1667, 0.1667, 0.263], ["H", 0.3333, 0.5, 0.263], ["H", 0.5, 0.8333, 0.263], ["H", 0.5, 0.3333, 0.263], ["H", 0.6667, 0.6667, 0.263], ["H", 0.8333, 0.0, 0.263], ["H", 0.6667, 0.1667, 0.263], ["H", 0.8333, 0.5, 0.263], ["H", 0.0, 0.8333, 0.263], ["H", 0.0, 0.3333, 0.263], ["Al", 0.6962, 0.4366, 0.7235], ["O", 0.9843, 0.8282, 0.6955], ["Al", 0.9872, 0.4608, 0.8883], ["N", 0.7354, 0.2347, 0.8057], ["Zn", 0.4505, 0.8573, 0.7365], ["O", 0.8445, 0.5038, 0.6975], ["Al", 0.5053, 0.6684, 0.7751], ["Al", 0.4998, 0.2062, 0.9433], ["O", 0.1682, 0.7062, 0.6959], ["O", 0.4928, 0.5112, 0.9632], ["O", 0.8339, 0.1884, 0.9633], ["O", 0.805, 0.115, 0.7464], ["O", 0.5819, 0.2056, 0.8618], ["O", 0.986, 0.9981, 0.9628], ["O", 0.4157, 0.7236, 0.8031], ["Al", 0.5765, 0.5381, 0.912], ["N", 0.6136, 0.9557, 0.8545], ["O", 0.5676, 0.1502, 0.9143], ["Al", 0.6477, 0.959, 0.6685], ["O", 0.1177, 0.1622, 0.7895], ["O", 0.9587, 0.1634, 0.8484], ["Al", 0.682, 0.1624, 0.7656], ["O", 0.6636, 0.3108, 0.9657], ["O", 0.3329, 0.6987, 0.6493], ["O", 0.4981, 0.9961, 0.9652], ["O", 0.5424, 0.364, 0.9226], ["O", 0.6695, 0.2641, 0.7349], ["Al", 0.8106, 0.8025, 0.6756], ["Al", 0.761, 0.9359, 0.7323], ["Al", 0.0304, 0.7552, 0.8145], ["O", 0.4829, 0.023, 0.7642], ["Al", 0.6412, 0.3288, 0.8927], ["O", 0.1489, 0.1712, 0.9079], ["O", 0.6619, 0.3057, 0.6517], ["Al", 0.0213, 0.7117, 0.9391], ["Al", 0.1106, 0.6228, 0.732], ["O", 0.7071, 0.7318, 0.9118], ["O", 0.1225, 0.3061, 0.6505], ["Al", 0.4783, 0.2272, 0.6725], ["O", 0.824, 0.3789, 0.9101], ["O", 0.8077, 0.9738, 0.6931], ["O", 0.3368, 0.1876, 0.6472], ["O", 0.1497, 0.0921, 0.8497], ["Al", 0.2505, 0.4244, 0.7318], ["Al", 0.8288, 0.3357, 0.9477], ["O", 0.5099, 0.9854, 0.6472], ["N", 0.5429, 0.3937, 0.8136], ["O", 0.3632, 0.6795, 0.9627], ["O", 0.6789, 0.8311, 0.6478], ["O", 0.854, 0.6892, 0.6498], ["O", 0.9808, 0.4963, 0.9627], ["O", 0.2002, 0.8172, 0.7956], ["O", 0.0186, 0.8683, 0.9209], ["O", 0.2756, 0.7012, 0.7517], ["Al", 0.021, 0.0734, 0.8209], ["O", 0.1676, 0.8355, 0.6495], ["O", 0.5173, 0.8779, 0.9098], ["O", 0.1211, 0.4088, 0.8875], ["O", 0.6702, 0.8459, 0.9628], ["Al", 0.4573, 0.3764, 0.7746], ["O", 0.3319, 0.9565, 0.8792], ["O", 0.8061, 0.1265, 0.6473], ["Al", 0.0001, 0.8258, 0.736], ["Zn", 0.45, 0.1306, 0.7286], ["Al", 0.2357, 0.671, 0.7902], ["Al", 0.7061, 0.5434, 0.7952], ["Zn", 0.6468, 0.833, 0.8854], ["O", 0.5059, 0.5006, 0.6492], ["O", 0.0843, 0.4448, 0.7339], ["Al", 0.4949, 0.4636, 0.8479], ["O", 0.1625, 0.9644, 0.752], ["Al", 0.564, 0.2298, 0.8237], ["O", 0.6731, 0.676, 0.6989], ["O", 0.3014, 0.6883, 0.863], ["N", 0.367, 0.0457, 0.6913], ["N", 0.0008, 0.5094, 0.6519], ["O", 0.3202, 0.1435, 0.9603], ["O", 0.9959, 0.0112, 0.6509], ["N", 0.3833, 0.4863, 0.7621], ["O", 0.3081, 0.3776, 0.8586], ["O", 0.8752, 0.8802, 0.7499], ["O", 0.9063, 0.2639, 0.6923], ["Al", 0.3448, 0.8612, 0.6747], ["O", 0.366, 0.1962, 0.762], ["Al", 0.8411, 0.8174, 0.9405], ["Al", 0.4698, 0.7724, 0.8406], ["O", 0.6194, 0.4796, 0.8759], ["Al", 0.8205, 0.8599, 0.7884], ["Al", 0.2004, 0.7665, 0.8777], ["O", 0.1849, 0.3639, 0.9633], ["Al", 0.0019, 0.6737, 0.6739], ["N", 0.8476, 0.6703, 0.9598], ["Al", 0.7754, 0.0967, 0.8319], ["Al", 0.5086, 0.529, 0.6876], ["Al", 0.9666, 0.1557, 0.6704], ["Al", 0.2498, 0.0051, 0.8493], ["O", 0.3368, 0.5082, 0.6977], ["O", 0.0831, 0.5164, 0.8009], ["O", 0.1676, 0.8199, 0.9631], ["O", 0.6477, 0.4765, 0.7586], ["Al", 0.1272, 0.0509, 0.9345], ["O", 0.9825, 0.6625, 0.746], ["O", 0.1128, 0.8099, 0.8496], ["Al", 0.9103, 0.4311, 0.8162], ["O", 0.5068, 0.8832, 0.6956], ["Zn", 0.191, 0.5181, 0.6706], ["Zn", 0.1751, 0.0085, 0.6774], ["Al", 0.308, 0.5282, 0.8768], ["Al", 0.5159, 0.8567, 0.9478], ["Al", 0.1683, 0.1375, 0.7551], ["O", 0.9111, 0.4412, 0.8541], ["O", 0.8214, 0.0037, 0.8055], ["Al", 0.3114, 0.0006, 0.7805], ["O", 0.6678, 0.6886, 0.7944], ["N", 0.1188, 0.2183, 0.7242], ["Al", 0.3385, 0.5066, 0.9477], ["O", 0.8747, 0.5825, 0.8079], ["O", 0.4047, 0.5412, 0.911], ["O", 0.6026, 0.8241, 0.7523], ["O", 0.5331, 0.3735, 0.6994], ["O", 0.3773, 0.0758, 0.818], ["Al", 0.9682, 0.2554, 0.7288], ["Al", 0.8449, 0.3718, 0.6734], ["Al", 0.1296, 0.2324, 0.8728], ["O", 0.9676, 0.877, 0.8091], ["O", 0.0785, 0.6473, 0.9052], ["O", 0.5059, 0.638, 0.8548], ["Al", 0.5251, 0.0236, 0.8847]]}, "definitions": "The barrier for holes is the channel's valence edge less the insulator's, and that for electrons is the insulator's conduction edge less the channel's. By our own rule, the glass's valence edge passes over one filled level for every 20 anions, which in oxides usually puts it 0.2 to 0.7 eV under the highest, and with nitrogen can put it further. Its conduction edge passes over up to as many empty levels that are spread over fewer than ten atoms.", "run_times": ["r²SCAN and HSE06 on the channel's crystal (8 atoms): 8 s on 16 vCPUs (Intel Xeon).", "melt, quench and vibrations of the glass with PET-MAD, 6 runs (124 atoms): 5,205 to 5,623 s each on 4 vCPUs (AMD EPYC).", "r²SCAN relaxation of the glass in the DFT code, 6 runs (124 atoms): 163 to 398 s each on 16 vCPUs (Intel Xeon).", "levels of the glass in the DFT code, once with HSE06 and twice with dielectric-dependent PBE0, 6 runs (124 atoms): 211 to 761 s each on 16 vCPUs (Intel Xeon).", "melt and quench of the insulator on the channel with PET-MAD, 10 runs (296 atoms): 1,237 to 4,308 s each on 16 vCPUs (AMD EPYC).", "r²SCAN relaxation of the stack in the DFT code, 10 runs (392 atoms): 179 to 520 s each on 16 vCPUs (Intel Xeon)."]}